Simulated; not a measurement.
{"formula": "Sc5Rh2", "space_group": "Ibam", "property": "orbital make-up of the electronic states", "method": {"name": "r²SCAN, with Löwdin's projections of the states", "program": "our DFT code", "known_error": "In our tests on 61 crystals, our DFT code and VASP agreed within 0.05 eV on a centre and 1 point on a share nine times in ten, but another choice of orbitals often changes a share by 10 to 60% of itself, and typically moves a centre by 0.1 eV, or by 0.3 for an early metal's d and 0.7 for a metal's p."}, "notes": ["Our DFT code projects the states on free atoms' orbitals, made orthogonal by Löwdin's method, and our own script averages over energy, so counts and shares are approximate.", "A shell's centre is the mean energy of the middle 80% of its filled states, over all its element's atoms, and its marks are the means around their 10% and 90% points. Its count includes its share of the bonds, so a formally empty shell has one too.", "Energies are from the Fermi level, and states are counted down to −12 eV, or −17 for Sc 3d. A shell may have gaps between its marks, so its centre is a mean and needn't be a level. Weight in a distant band can pull a mark far out, and the centre too.", "Densities of states are of both spins, and are converged to about 5%, except beside narrow peaks and in dips. Those at the Fermi level are averaged over about 0.1 eV, so beside a steep edge they take in its tail.", "The rest of the states lies in shells that aren't named, such as most elements' outer s, or in no orbital, as between the atoms. Most metals' empty p shells aren't projected on, so their neighbours' counts and shares take in part of that weight.", "The d shell of Sc is wide enough to take in part of the neighbours' states, so its weight in the filled states and at the Fermi level can be too high."], "caution": "The crystal's structure or ground state is in some doubt; see the notes after the results.", "values": {"filled_shells": {"Sc 3d": {"electrons_per_atom": 1.8, "centre_eV": -1.64, "lower_mark_eV": -3.3, "upper_mark_eV": -0.2}, "Rh 4d": {"electrons_per_atom": 8.4, "centre_eV": -2.78, "lower_mark_eV": -3.4, "upper_mark_eV": -2.1}}, "states_at_the_fermi_level_per_eV_per_atom": 1.07, "mean_states_per_eV_per_atom_in_ranges_from_the_fermi_level": {"−1.5 to 0 eV": 0.69, "−0.3 to 0 eV": 0.93, "0 to 0.3 eV": 1.06, "0 to 1.5 eV": 1.23}, "shares_at_the_fermi_level_percent": {"Sc 3d": 72, "Rh 4d": 8, "the rest": 20}, "states_at_the_fermi_level_per_eV_per_atom_of_its_element": {"Sc 3d": 1.08, "Rh 4d": 0.29}}, "structure": {"cell": {"a": 6.485, "b": 13.886, "c": 6.262}, "sites": [["Sc", "4a", 0, 0, 0.25], ["Sc", "8g", 0, 0.2265, 0.25], ["Sc", "8j", 0.1395, 0.4104, 0], ["Rh", "8j", 0.2436, 0.6272, 0]], "relaxed_in": "r²SCAN", "starting_structure": "a calculated one from the Alexandria database"}, "ground_state": {"method": "r²SCAN", "program": "our DFT code", "energy_above_hull_meV_per_atom": 47, "magnetic_order": "ferromagnetic", "kind_of_order_is_decided_in_this_method": false}, "notes_on_the_results": {"notes": ["Within 1.5 eV of the Fermi level the density of states, per eV and atom and averaged over about 0.1 eV, is highest (2.26) at +1.40 eV. Within 1.5 eV of the Fermi level it is lowest (0.30) at −1.00 eV.", "The remaining notes are on the crystal's structure and ground state.", "Another structure of this formula, one from Alexandria in space group C2/c, lies 28 meV per atom below the crystal.", "The magnetic order is undecided, since the lowest states are too close to rank with confidence. DFT often gives a metal weak moments that the real one lacks, so this one's may not be real."]}, "run_times": {"this_property": ["Our DFT code, r²SCAN single point with density of states (14 atoms, 6×6×6 k-mesh, 12×12×12 k-mesh for the density of states, spin-polarised): 92 s on 16 vCPUs (AMD EPYC)."]}}